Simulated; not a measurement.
{"formula": "Ag2ZnGeS4", "space_group": "I-4", "property": "point defect", "of": {"defect": "Ag on Zn's site"}, "method": {"name": "DD-RSH-CAM supercell at one k-point, with the atoms held where r²SCAN left them after a search in PBEsol, and corrected for its size", "program": "VASP 6.6.1, with our DFT code for the band gap and the permittivities, and pydefect 0.10.1 for the correction", "known_error": "This sort of defect wasn't checked systematically, but donors' levels deeper than 0.1 eV were 0.4 eV from measured ones on average, and anion vacancies' 0.2 eV."}, "notes": ["Charges from +3 to −3 were calculated, in a supercell of 48 atoms whose images lie 10.5 Å apart. There, at one mean-value k-point, away from Γ, VASP relaxed 23 defect structures with PBEsol, and then, with r²SCAN, the best at each charge that the defect held. A relaxation stops, often at its first step in the second functional, once it is predicted to gain under 4 meV more in the first or 8 meV in the second, and that gain is counted. One that runs out of steps may have up to 50 meV left. The size correction (after Kumagai and Oba) uses a static permittivity of 9.1 to 9.2 by axis.", "VASP then ran DD-RSH-CAM on six of the defect's structures and on the perfect cell, with the atoms held. Those are the states that were stable in r²SCAN or might become so, with any other spin that lay lowest in PBEsol but that neither of the two could hold, and the hybrid hasn't tested any other charge. The valence-band top is the perfect cell's highest level, moved by r²SCAN's step from its k-point to the true top, and the gap of 2.7 eV is DD-RSH-CAM's by our DFT code. DD-RSH-CAM's share of exact exchange falls from 100% at short range to 15% at long range, which is the inverse of the crystal's electronic permittivity, and is half way between at 0.4 Å.", "The remaining notes are on the crystal's structure and ground state.", "r²SCAN puts Cu's and Ag's filled d levels too high, so such a compound's gap is typically 0.6 to 1.1 eV too narrow, and can close."], "caution": "Some of these results are doubtful; see the notes after them.", "values": {"stable_charges": null, "transition_levels": null}, "structure": {"cell": {"a": 5.743, "c": 10.414}, "sites": [["Ag", "2a", 0, 0, 0], ["Ag", "2c", 0, 0.5, 0.25], ["Zn", "2b", 0, 0, 0.5], ["Ge", "2d", 0, 0.5, 0.75], ["S", "8g", 0.2101, 0.2598, 0.6275]], "relaxed_in": "r²SCAN", "starting_structure": "a calculated one from the Materials Project"}, "ground_state": {"method": "r²SCAN", "program": "our DFT code", "energy_above_hull_meV_per_atom": 0, "magnetic_order": "none"}, "notes_on_the_results": {"notes": ["Its levels in DD-RSH-CAM aren't settled, since at a charge of +1 a carrier has a wide orbital, which in so small a cell gains up to 0.3 eV too much by exchange with itself.", "Counting from the valence-band top, the study from r²SCAN's energies, in HSE06's gap of 2.2 eV, has (0/−1) at 0.78 eV. That puts (0/−1) 1.38 eV below HSE06's conduction-band bottom. Not all of that study's levels are settled.", "These further numbers aren't settled. By DD-RSH-CAM's own states, at +2, +1, 0, −1, −2 and −3, (+1/0) lies 0.22 eV above the valence-band top, and (0/−1) lies 0.69 eV above the valence-band top. The energy of a hole in a wide orbital depends on the cell. At its one k-point, the perfect crystal's highest filled level lies 0.15 eV below the valence-band top, and the hole gains up to 0.28 eV by exchange with itself."]}, "run_times": {"this_property": ["Our DFT code, r²SCAN DFPT permittivity and Born charges with their ground state (8 atoms, 128 k-points, further k-points of its own for the field's response): 32 s on 16 vCPUs (AMD EPYC).", "Our DFT code, RPA@r²SCAN dielectric matrix at one q-point with its ground state (8 atoms, 4 k-points, 717 empty bands, 150 eV screening cutoff): 10 s on 16 vCPUs (AMD EPYC).", "Our DFT code, DD-RSH-CAM single point (8 atoms, 5×5×5 k-mesh): 62 s on 16 vCPUs (AMD EPYC).", "Our DFT code, DD-RSH-CAM's screened stand-in single point with band energies (8 atoms, 5×5×5 k-mesh, bands at 2 k-points): 2.0 min on 16 vCPUs (AMD EPYC).", "Our DFT code, r²SCAN single point (8 atoms, 4×4×4 k-mesh): 9 s on 4 vCPUs (Intel Xeon Platinum 8375C).", "Our DFT code, HSE06 single point with band energies (8 atoms, 5×5×5 k-mesh, bands at 2 k-points): 73 s on 16 vCPUs (AMD EPYC).", "Our DFT code, r²SCAN single point with band energies (8 atoms, 5×5×5 k-mesh, bands at 4 k-points): 8 s on 4 vCPUs (AMD EPYC).", "Our DFT code, r²SCAN DFPT Γ-point phonons, permittivity and Born charges with their ground state (8 atoms, 128 k-points, further k-points of its own for the field's response): 2.9 min on 4 vCPUs (Intel Xeon Platinum 8375C).", "pydefect, finite-size charge corrections, 40 runs: 2 to 3 s each on 4 vCPUs, summing to 85 s.", "Its runs, timed or not, include those on the perfect crystal, and the semilocal search for the defect's structures."]}}